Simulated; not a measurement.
{"step": "CH3OH* → CH3O* + H*", "face": "Al₃Ti(110)", "about": "Part of a network of reactions for the thermal atomic layer deposition of Al3Ti on itself. The slab was cut from the crystal at rev-vdW-DF2's lattice (a = 3.833, c = 8.610 Å), and is 8.1 Å thick, with its lowest 57% of atoms held and Al outermost. In rev-vdW-DF2 it had the lowest surface energy of 23 endings of 9 low-index faces that aren't polar, each in its smallest cell, at chemical potentials midway between those of the film's equilibria with its two neighbouring solids. In rev-vdW-DF2's tests of this slab with Cl, CO and an adatom, a finer k-mesh than the energies' moved an energy of adsorption by up to 0.03 eV (1.9%), a wider cell (where the site was the same) by 0.007 eV (0.5%), and more held layers by 0.07 eV (4.5%), where the percentages are of those energies' mean size.", "method": "Plane-wave PAW DFT in our DFT code. rev-vdW-DF2 made the structures and vibrations, from starts that learned potentials proposed, and r²SCAN+rVV10, optB88-vdW and RPBE are single points on those structures. optB88-vdW is close kin to rev-vdW-DF2, so their agreement shows little, and RPBE has no dispersion, so it binds large fragments too weakly. A star marks what is adsorbed. Each fragment is alone in its cell on a clean face, where a film that grows is crowded and rough. Energies are electronic, with no zero-point energy unless they say so. The slab is Al66Ti18, with its lowest 48 atoms held, in a cell of 1.40 nm² by 25 Å, with a dipole correction. Its k-mesh is 2×2 shifted for structures and 3×3 shifted for energies, which are extrapolated from a Gaussian smearing of 0.2 eV. Each energy had a search for lower electronic states. rev-vdW-DF2's also tested for a magnet, and the other methods have spin only where it found one. Wavenumbers are with the slab held still, so by the reduced mass the stretch of a bond to one of its atoms is too low, by up to about half where that atom is much the lighter. Reactants and products are each at their lowest found, and apart, from runs that aren't among those timed here. Free molecules and solids were relaxed in rev-vdW-DF2 too, in cells and meshes of their own, and each method has one cutoff for them and the slab. Atoms count as bonded within 1.22 times the sum of their covalent radii plus 0.1 Å, and hollows of different stacking aren't told apart.", "search": "The learned potential PET-MAD began 18 scans and 40 guesses with the bonds half made, and refined the lowest, which it also tried at 24 other places. Another learned potential climbed from 32 copies of the lowest tops. DFT tried 3 of the lowest paths, and a lower one may exist. Moves between sites and conformers are taken to be faster than the step. One calculator jumped between all these structures, which is the likely cause of any warning on its trajectory's energy.", "known_errors": ["Against 15 barriers of small molecules on Ru, Rh, Ir and NiAl, derived from measurements (three are those of functionals that match molecular beams, one of them RPBE), the mean absolute error was 0.41 eV (46% of the mean size) in rev-vdW-DF2, 0.50 (55%) in r²SCAN+rVV10, 0.35 (39%) in optB88-vdW and 0.16 (18%) in RPBE. On average rev-vdW-DF2 put the 7 from the gas 0.56 eV (77%) too low, the 5 splittings on the surface 0.29 eV (31%) too low and the 3 recombinations 0.28 eV (22%) too high. In rev-vdW-DF2, 29 differences between them of over 0.2 eV (0.87 on average) were 58% off, and 86% had the right sign. So rev-vdW-DF2 missed our pass mark (0.2 eV and 25%, with differences under 50% off and 85% right in sign). RPBE met it. Trends between faces are barely tested. No measured case had a halogen, a precursor or a large ligand, or was on Mo or a silicide.", "A random 162 steps were searched again on PET-MAD alone, about three times as hard and from another seed. In rev-vdW-DF2 its top was over 0.1 eV lower (about 14% of a typical barrier) in 24, and that much higher in 11. Only 10 of the lower ones were converged saddles that lead to the products, and those were at most 0.5 eV lower.", "As a test of the program alone, VASP made r²SCAN+rVV10 single points on the same structures for 1099 steps of smaller fragments without spin. Its barriers differed from our DFT code's by a mean 0.004 eV (0.6% of their mean size), and by at most 0.03."], "outcome": "The top is a saddle that was converged on DFT's forces, with a negative curvature along its mode. DFT relaxations from its two sides gave the structures before and after it. Those could stop at 0.05 eV/Å, so either may be a shelf and no true minimum.", "top_above_the_reactants_eV": {"rev-vdW-DF2": 0.54, "r²SCAN+rVV10": 0.61, "optB88-vdW": 0.53, "RPBE": 0.64, "range": "0.11 eV, 19% of their mean size (0.08 eV without RPBE)"}, "top_above_the_free_molecule_eV": {"rev-vdW-DF2": -0.16, "r²SCAN+rVV10": -0.16, "optB88-vdW": -0.18, "RPBE": 0.39, "range": "0.57 eV, 256% of their mean size (0.02 eV without RPBE)", "signs": "differ, but only by RPBE's"}, "reaction_energy_eV": {"rev-vdW-DF2": -0.9, "r²SCAN+rVV10": -0.92, "optB88-vdW": -0.97, "RPBE": -0.66, "range": "0.31 eV, 36% of their mean size (0.07 eV without RPBE)", "signs": "agree"}, "rates": {"about": "By transition-state theory, at kT/h over the highest in free energy of the top and the two sides, with no tunnelling, diffusion or count of equivalent paths. Where two fragments meet, a constant is per site, and is to be multiplied by both coverages. The adsorbate's atoms vibrate harmonically on a rigid slab, with imaginary modes and those under 50 cm⁻¹ raised to that, which understates the entropy of what is loosely bound.", "°C": [200, 300, 400], "forward": {"rev-vdW-DF2_zero_point_change_to_the_top_eV": -0.2, "rev-vdW-DF2_prefactor_over_the_top_at_300_°C_per_s": "4.2e+12", "log10_rate_constant_per_s": {"rev-vdW-DF2": [9.0, 9.7, 10.2], "r²SCAN+rVV10": [8.2, 9.1, 9.6], "optB88-vdW": [9.1, 9.7, 10.2], "RPBE": [7.9, 8.8, 9.4], "range": [1.2, 0.9, 0.8], "range_without_RPBE": [0.9, 0.6, 0.6]}}, "backward": {"rev-vdW-DF2_zero_point_change_to_the_top_eV": -0.07, "rev-vdW-DF2_prefactor_over_the_top_at_300_°C_per_s": "2.3e+13", "log10_rate_constant_per_s": {"rev-vdW-DF2": [-1.2, 1.4, 3.2], "r²SCAN+rVV10": [-2.2, 0.6, 2.5], "optB88-vdW": [-1.9, 0.8, 2.7], "RPBE": [0.3, 2.6, 4.3], "range": [2.5, 2.0, 1.8], "range_without_RPBE": [1.0, 0.8, 0.7]}}, "from_the_gas": {"about": "Of an ideal gas that is trapped at every collision, and then either leaves or takes this step, on 15 sites a nm².", "collisions_per_site_and_s_at_10_Pa": [14000.0, 13000.0, 12000.0], "log10_chance_per_collision": {"rev-vdW-DF2": [-0.5, -0.8, -1.0], "r²SCAN+rVV10": [-0.4, -0.7, -0.9], "optB88-vdW": [-0.3, -0.6, -0.8], "RPBE": [-6.1, -5.5, -5.0], "range": [5.8, 4.9, 4.2], "range_without_RPBE": [0.2, 0.2, 0.2]}}}, "in_rev-vdW-DF2": {"apart": {"CH3OH*": "O to 1 Al", "CH3O*": "O to 2 Al", "H*": "H to 2 Al and 1 Ti"}, "along_the_path": {"before": {"eV_against_the_top_on_the_structures_mesh": -0.53, "parting_O5–H6_Å": 0.99, "bonded": "O to 1 Al"}, "top": {"eV_against_the_top_on_the_structures_mesh": 0.0, "parting_O5–H6_Å": 1.32, "bonded": "O to 1 Al; H to 1 Al"}, "after": {"eV_against_the_top_on_the_structures_mesh": -1.42, "parting_O5–H6_Å": 2.21, "bonded": "O to 2 Al; H to 1 Al and 1 Ti"}}, "at_the_top": {"bonds_to_the_slab_Å": {"O5–Al(s)": [1.87], "H6–Al(s)": [2.03]}, "own_bonds_Å": {"C1–H2": 1.1, "C1–H3": 1.1, "C1–H4": 1.1, "C1–O5": 1.43}, "bader_charge_e": -0.91, "bader_charges_e": {"C1": 0.47, "H2": 0.0, "H3": 0.01, "H4": 0.02, "O5": -1.22, "H6": -0.2}, "work_function_eV": {"clean": 4.3, "with_it": 4.1}, "largest_move_of_a_slab_atom_Å": 0.18, "wavenumbers_cm-1": "1280i 70 82 100 158 204 390 663 975 1072 1132 1179 1404 1427 1436 2899 2970 3015", "structure_Å": "C1 0.00 0.00 2.75; H2 -0.14 -1.01 2.33; H3 -0.99 0.44 2.95; H4 0.57 -0.06 3.68; O5 0.71 0.82 1.81; H6 1.60 0.29 1.00; Al(s) 0.13 1.38 0.13"}}, "notes": ["No barrier was sought between the gas and its adsorbed state."], "run_times": ["a search for a fragment's poses with the learned potential PET-MAD (90 atoms): 180 s on 16 vCPUs (Intel Xeon).", "a search for a step's saddles with the learned potential PET-MAD (90 atoms): 1,430 s on 16 vCPUs (Intel Xeon).", "rev-vdW-DF2 search for a saddle and its ends in our DFT code, with the learned potential PET-MAD choosing the steps, 2 runs (90 atoms): 376 to 562 s each on 16 vCPUs (AMD EPYC).", "rev-vdW-DF2 relaxation of a slab in our DFT code (84 atoms): 22 s on 16 vCPUs (AMD EPYC).", "rev-vdW-DF2 single point on a slab in our DFT code, with a search for lower electronic states, 3 runs (84 to 90 atoms): 16 to 285 s each on 16 vCPUs (AMD EPYC, Intel Xeon).", "r²SCAN+rVV10 single point on a slab in our DFT code, with a search for lower electronic states, 2 runs (84 to 90 atoms): 87 to 106 s each on 16 vCPUs (AMD EPYC).", "optB88-vdW single point on a slab in our DFT code, with a search for lower electronic states, 2 runs (84 to 90 atoms): 23 to 54 s each on 16 vCPUs (AMD EPYC, Intel Xeon).", "RPBE single point on a slab in our DFT code, with a search for lower electronic states, 2 runs (84 to 90 atoms): 21 to 30 s each on 16 vCPUs (AMD EPYC).", "searches for saddles and their ends with a learned potential, and not DFT (90 atoms): 8 s on one shared H100.", "rev-vdW-DF2 force constants of an adsorbate by finite differences in our DFT code (90 atoms): 655 s on 16 vCPUs (Intel Xeon)."]}